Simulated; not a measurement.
{"formula": "Pb4Zr3TiO12", "space_group": "Cm", "property": "Bader charges", "method": {"name": "r²SCAN, with Bader's analysis of the density", "program": "our DFT code", "known_error": "In our tests on over 100 crystals, our DFT code's and VASP's mean charges of an element differed by 0.01 e in the median, and by about 0.3 e at most, in perchlorates, where our DFT code's match a calculation with all the electrons."}, "notes": ["Sites are numbered by element in the order of the structure's list, and are given only where an element's atoms differ by 0.05 e or more.", "A Bader charge is not an oxidation state: in a salt it's usually smaller, and in an alloy it also counts how the atoms share the space.", "Our own script averages the atoms' charges, and gives any maximum of the density on a bond between two like atoms of a non-metal or metalloid to those atoms.", "The values leave out spin–orbit coupling.", "The remaining notes are on the crystal's structure and ground state.", "In a wide-gap oxide of Ti, V, Nb, Ta, Mo or W, the gap in r²SCAN is typically 0 to 15% below the measured edge of absorption, by our tests.", "With spin–orbit coupling a gap in r²SCAN is usually too narrow, so it needn't be nearer the real one than the gap without."], "values": {"mean_charges_e": {"Pb": 1.38, "Zr": 2.66, "Ti": 2.3, "O": -1.32}, "charges_of_unlike_sites_e": {"O1": -1.22, "O2": -1.34, "O3": -1.34, "O4": -1.32, "O5": -1.27, "O6": -1.35, "O7": -1.34}, "mean_basin_volumes_Å3": {"Pb": 21.2, "Zr": 10.1, "Ti": 7.3, "O": 13.6}}, "structure": {"cell": {"a": 11.717, "b": 11.62, "c": 4.187, "beta": 91.04}, "sites": [["Pb", "2a", 0, 0, 0], ["Pb", "2a", 0.4882, 0, 0.0007], ["Pb", "4b", 0.2388, 0.2431, 0.9941], ["Zr", "2a", 0.7169, 0, 0.5518], ["Zr", "4b", 0.4684, 0.2524, 0.5506], ["Ti", "2a", 0.2217, 0, 0.5313], ["O", "2a", 0.2031, 0, 0.1003], ["O", "2a", 0.697, 0, 0.0725], ["O", "4b", 0.0772, 0.3811, 0.5991], ["O", "4b", 0.085, 0.1171, 0.6028], ["O", "4b", 0.324, 0.1224, 0.5955], ["O", "4b", 0.3277, 0.3656, 0.5997], ["O", "4b", 0.4475, 0.2468, 0.0699]], "relaxed_in": "r²SCAN", "starting_structure": "a calculated one from the Open Quantum Materials Database"}, "ground_state": {"method": "r²SCAN", "program": "our DFT code", "energy_above_hull_meV_per_atom": 34, "magnetic_order": "none"}, "run_times": {"this_property": ["Our DFT code, r²SCAN single point with Bader charges (20 atoms, 135 k-points): 14 s on 16 vCPUs (AMD EPYC)."]}}